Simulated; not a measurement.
{"formula": "Ni3Al", "space_group": "Pm-3m", "property": "surface energy and work function", "of": {"face": "(1 1 1)", "termination": "Ni3Al, with Ni3Al at 2.04 Å beneath it as cut"}, "method": {"name": "r²SCAN on a slab", "program": "dft", "known_error": "In our r²SCAN tests on four faces of Fe and Ni, work functions were 0.25 to 1.0 eV too low, and Fe's mean surface energy matched measurement; other magnets' are untested."}, "notes": ["The slab was started in the crystal's magnetic order, and no other was tried at the face.", "The surface stress is rough: in our test on one face of a metal, it went from 0.8 to 1.9 N/m with the mesh and the thickness.", "The moments are sizes, for each element's outermost atoms, however deep those lie. Each is within a sphere whose radius is about 0.4 of its atom's shortest bond, so a change in that bond at the face changes the value by that alone.", "The cut breaks 27.9 Ni–Al (2.49 Å) and 27.9 Ni–Ni (2.49 Å) bonds per nm², for the two new faces together.", "The slab is bare and stoichiometric. A learned potential (PET-OMat) chose its cut and starting positions, from which r²SCAN relaxed it. A reconstruction may have been missed, and no other thickness was tried.", "The remaining notes are on the crystal's structure and ground state.", "r²SCAN can give a metal moments that are too large, or that the real one lacks, and can choose the wrong order."], "values": {"surface_energy_J_per_m2": 2.12, "work_function_eV": 4.84, "tensile_surface_stress_averaged_over_directions_N_per_m": 2.0, "outer_atoms_move_out_from_slab_middle_A": {"Al": 0.05, "Ni": -0.06}, "moment_within_spheres_of_topmost_atoms_μB": {"Ni": 0.46}, "their_moment_within_spheres_in_the_crystal_μB": {"Ni": 0.36}}, "structure": {"cell": {"a": 3.526}, "sites": [["Ni", "3c", 0, 0.5, 0.5], ["Al", "1a", 0, 0, 0]], "relaxed_in": "r²SCAN", "starting_structure": "a calculated one from the Materials Project", "slab": {"atoms": 24, "thickness_A": 12.2, "surface_cell": {"a": 4.99, "b": 4.99, "gamma": 60.0}}}, "ground_state": {"method": "r²SCAN", "program": "dft", "energy_above_hull_meV_per_atom": 0, "magnetic_order": "ferromagnetic"}, "run_times": {"this_property": ["The learned potential PET-OMat, first guess at the structure, which DFT may not use (4 atoms): 9 s on 4 vCPUs (Intel Xeon).", "The learned potential PET-OMat, screening and relaxations of candidate slabs, 3 runs (at most 96 atoms): from 26 s (1 face) to 82 s (8 faces) on 16 vCPUs, summing to 2.2 min.", "r²SCAN relaxation in a fixed cell, 4 runs (spin-polarised, cell with vacuum, 4 steps): from 38 s (12 atoms, 121 k-points) to 5.9 min (40 atoms, 48 k-points) on 16 vCPUs, summing to 12 min.", "r²SCAN single point, 5 runs (spin-polarised): from 33 s (24 atoms, 121 k-points, cell with vacuum) to 3.5 min (40 atoms, 88 k-points, cell with vacuum) on 16 vCPUs (AMD EPYC), summing to 7.8 min.", "r²SCAN single point, 3 runs (4 atoms, spin-polarised): from 29 s (4,864 k-points) to 87 s (4,576 k-points) on 4 vCPUs (AMD EPYC), summing to 3.1 min.", "Together these used 6.1 vCPU-hours.", "These runs were for 4 cuts of its faces together."]}}